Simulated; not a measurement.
{"formula": "K2MnTiS4", "space_group": "Fddd", "property": "magnetocrystalline anisotropy and orbital moments", "method": {"name": "r²SCAN with spin–orbit coupling, by second variation with a local stand-in for r²SCAN's exchange–correlation kernel in the spins' response", "program": "dft", "known_error": "Our tests hardly cover such a crystal, and so don't give its error."}, "notes": ["These values belong to the calculated collinear order, which may well not be the real one, and another order would have others.", "Orbital moments are means over a site's atoms, within atomic spheres, in second variation, and positive where parallel to the atom's spin.", "The finest k-mesh has 240 points, with 228 empty bands and a smearing of 0.05 eV.", "The anisotropy is for 0 K, and includes the dipolar energy. We haven't tested the orbital moments against measurements.", "The remaining notes are on the crystal's structure and ground state.", "Without a U, the gap in r²SCAN+rVV10 of a compound with moments on an open d shell can be several times too narrow.", "r²SCAN+rVV10 can choose the wrong magnetic order, or give one to a crystal that really has none."], "caution": "Some of these results are doubtful; see the notes after them.", "values": {"anisotropy_constant_MJ_per_m3": 0.0057, "anisotropy_energy_meV_per_magnetic_atom": 0.0075, "easy_axis": "a", "hard_axis": "c", "direction_is_clear_of_the_known_error": false, "orbital_moments_μB": {"spins along a": {"Mn": 0.0, "Ti": -0.005}, "spins along b": {"Mn": 0.002, "Ti": 0.0}}}, "structure": {"origin_choice": 2, "cell": {"a": 5.766, "b": 12.969, "c": 22.734}, "sites": [["K", "16g", 0.125, 0.125, 0.3033], ["Mn", "8a", 0.125, 0.125, 0.125], ["Ti", "8b", 0.125, 0.125, 0.625], ["S", "32h", 0.1141, 0.2737, 0.8205]], "relaxed_in": "r²SCAN+rVV10", "starting_structure": "a calculated one from the Alexandria database"}, "ground_state": {"method": "r²SCAN+rVV10", "program": "dft", "energy_above_hull_meV_per_atom": 51, "magnetic_order": "antiferromagnetic"}, "notes_on_the_results": {"notes": ["In the calculated order, spins are parallel out to 5.77 Å, and opposed in all of the Mn–Mn pairs at 6.70 Å and in none at 7.10 Å. The real crystal's pattern can be another.", "These values may be far off, even in sign, since it is an insulator whose Ti has 0 of one spin's d orbitals, and none of the other's, over 80% full.", "Spin–orbit coupling is added to the collinear state by second variation. In r²SCAN the spin moments within atomic spheres are Mn ±3.93, Ti ±0.19, S ±0.03 μB. Without spin–orbit coupling, and on a rough k-mesh, the gap is about 1.1 eV.", "The easiest direction comes out as a. Spins along b cost 0.0075 meV per magnetic atom more, and along c, the hardest, 0.0388. The barrier between the first two is K = 0.0057 MJ/m³. K is less than semilocal functionals usually miss by in an insulator, so which direction is easier isn't settled.", "In meV per magnetic atom, the energy along b less that along a is made of −0.0133 from spin–orbit coupling in second variation and +0.0208 from the dipolar fields of every atom's moment, an anion's too (without a sample's shape). Half the change in each element's spin–orbit energy is K +0.0001, Mn +0.0002, Ti +0.0293, S −0.0417. That splits what two elements cause together equally between them, and would add up to the first part if second order were exact.", "The elements' parts nearly cancel, so second variation may be far off a self-consistent result."]}, "run_times": {"this_property": ["r²SCAN single point with force-theorem magnetic anisotropy (16 atoms, 30 k-points, spin-polarised): 7.8 min on 4 vCPUs (Intel Xeon).", "r²SCAN single point with force-theorem magnetic anisotropy (16 atoms, 30 k-points, 240-point k-mesh for the non-self-consistent bands, spin-polarised): 7.2 min on 16 vCPUs (Intel Xeon).", "pymatgen, Ewald sums of magnetic dipoles: 2 s on 4 vCPUs (AMD EPYC).", "Together these used 2.5 vCPU-hours."]}}